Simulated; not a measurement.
{"formula": "Ba3MgO", "space_group": "Pm-3m", "property": "surface energy and work function", "of": {"face": "(1 0 0)", "terminations": ["Ba2O, with BaMg at 2.75 Å beneath it as cut", "BaMg, with Ba2O at 2.75 Å beneath it as cut"]}, "method": {"name": "r²SCAN+rVV10 on a slab", "program": "dft", "known_error": "In our r²SCAN tests on four faces of Fe and Ni, work functions were 0.25 to 1.0 eV too low, and Fe's mean surface energy matched measurement; other magnets' are untested."}, "notes": ["The slab was started in the crystal's magnetic order, and no other was tried at the face.", "The surface stress is rough: in our test on one face of a metal, it went from 0.8 to 1.9 N/m with the mesh and the thickness.", "The cut breaks 12.7 Ba–Mg (3.92 Å) and 3.2 Ba–O (2.75 Å) bonds per nm², for the two new faces together.", "The slab's two sides differ, so its energy and stress are their means, and any pair of numbers is in the order of the terminations.", "The slab is bare and stoichiometric. A learned potential (PET-OMat) chose its cut and starting positions, from which r²SCAN+rVV10 relaxed it, with its middle held. A reconstruction may have been missed, and no other thickness was tried."], "caution": "The crystal's structure or ground state is in some doubt; see the notes after the results.", "structure": {"cell": {"a": 5.569}, "sites": [["Ba", "3c", 0, 0.5, 0.5], ["Mg", "1a", 0, 0, 0], ["O", "1b", 0.5, 0.5, 0.5]], "relaxed_in": "r²SCAN+rVV10", "starting_structure": "a calculated one from the Alexandria database", "slab": {"atoms": 10, "thickness_A": 11.0, "surface_cell": {"a": 5.61, "b": 5.61, "gamma": 90.0}}}, "values": {"mean_surface_energy_J_per_m2": 0.48, "work_function_eV": [2.38, 2.57], "mean_tensile_surface_stress_averaged_over_directions_N_per_m": 0.7, "outer_atoms_move_out_from_slab_middle_A": [{"Ba": 0.09, "O": -0.17}, {"Ba": -0.06, "Mg": -0.29}]}, "ground_state": {"method": "r²SCAN+rVV10", "program": "dft", "energy_above_hull_meV_per_atom": 51, "magnetic_order": "antiferromagnetic"}, "notes_on_the_results": {"notes": ["The remaining notes are on the crystal's structure and ground state.", "Only some starts reach its moments, and DFT often gives such a metal moments that the real one lacks, so this one's may not be real.", "In its magnetic order, a distortion strains the crystal by up to 1.4%, which is averaged out in the structure that is given."]}, "run_times": {"this_property": ["The learned potential PET-OMat, first guess at the structure, which DFT may not use (10 atoms): 14 s on 4 vCPUs (AMD EPYC).", "The learned potential PET-OMat, screening and relaxations of candidate slabs, 3 runs (at most 96 atoms): from 58 s (1 face) to 4.1 min (7 faces) on 16 vCPUs (AMD EPYC), summing to 6.0 min.", "r²SCAN+rVV10 relaxation in a fixed cell, 5 runs (spin-polarised, cell with vacuum): from 35 s (10 atoms, 49 k-points, 4 steps) to 5.9 min (40 atoms, 15 k-points, 7 steps) on 16 vCPUs (AMD EPYC), summing to 19 min.", "r²SCAN+rVV10 single point, 8 runs (spin-polarised): from 24 s (10 atoms, 600 k-points) to 8.9 min (40 atoms, 28 k-points, cell with vacuum) on 16 vCPUs (AMD EPYC), summing to 24 min.", "Together these used 13 vCPU-hours.", "These runs were for 5 cuts of its faces together."]}}